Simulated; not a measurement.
{"formula": "PbZnSn2Cl8", "space_group": "P-1", "property": "band gap", "method": {"name": "HSE06, without phonons or spin–orbit coupling, but for the values that name the coupling", "program": "dft", "known_error": "In our tests on ten halides of Tl or Pb, HSE06 without spin–orbit coupling missed the measured gap by 0.3 eV on average, either way."}, "notes": ["HSE06's band edges were sought on its k-mesh, at points where the ground state's bands lie at or near their edges, and where its own levels pointed to a narrower gap. So a place that symmetry doesn't fix is usually taken from those bands, and is only rough.", "The change that spin–orbit coupling makes to the gap is from HSE06 made self-consistent with it.", "In our tests on five halides of Tl or Pb, HSE06's gap with the coupling was 0.4 to 1.0 eV narrower than the measured one.", "Coordinates of k are in the reciprocal axes of the conventional cell."], "caution": "The crystal's structure or ground state is in some doubt; see the notes after the results.", "values": {"band_gap_eV": 3.83, "gap_type": "indirect", "valence_top_at": "near k = (−0.29, 0.3, 0.56)", "conduction_bottom_at": "zone-boundary point k = (0, 0.5, 0.5)", "least_direct_gap_eV": 3.91, "least_direct_gap_at": "zone-boundary point k = (0, 0.5, 0.5)", "band_gap_with_spin_orbit_eV": 3.26, "least_direct_gap_with_spin_orbit_eV": 3.34}, "structure": {"cell": {"a": 5.927, "b": 6.877, "c": 7.738, "alpha": 87.6, "beta": 102.34, "gamma": 87.38}, "sites": [["Pb", "1a", 0, 0, 0], ["Zn", "1b", 0, 0, 0.5], ["Sn", "2i", 0.5202, 0.4119, 0.2823], ["Cl", "2i", 0.2177, 0.7994, 0.3317], ["Cl", "2i", 0.3327, 0.9452, 0.7721], ["Cl", "2i", 0.1498, 0.2875, 0.3933], ["Cl", "2i", 0.25, 0.3787, -0.0214]], "relaxed_in": "r²SCAN+rVV10", "starting_structure": "a calculated one from the Alexandria database"}, "ground_state": {"method": "r²SCAN+rVV10", "program": "dft", "energy_above_hull_meV_per_atom": 67, "band_gap_eV": 3.25, "band_gap_with_spin_orbit_eV": 2.68, "magnetic_order": "none"}, "notes_on_the_results": {"notes": ["The remaining notes are on the crystal's structure and ground state.", "The crystal's relaxation moved far from the starting structure."]}, "run_times": {"this_property": ["HSE06 single point with band energies, 2 runs (12 atoms): 16 s (18 k-points, bands at 2 k-points) and 24 s (24 k-points, bands at 6 k-points) on 16 vCPUs (Intel Xeon).", "HSE06+SOC single point with band energies (12 atoms, 18 k-points, bands at 2 k-points): 1.9 min on 16 vCPUs (Intel Xeon).", "Together these used 41 vCPU-minutes."]}}